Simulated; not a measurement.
{"formula": "Tl2Cu(SeO4)2·6H2O", "space_group": "P2_1/c", "property": "surface energy and band edges", "of": {"face": "(1 0 0)", "termination": "2 O, with Tl at 0.41 Å beneath it as cut"}, "method": {"name": "r²SCAN on a slab, with HSE06 for the band edges that are marked so", "program": "dft", "known_error": "Magnets with a gap are untested, and on ten faces of other crystals ionisation energies were on average 0.8 eV too low in r²SCAN and 0.4 eV off in HSE06, and up to 1.7 and 1.1 too low."}, "notes": ["The slab was started in the crystal's magnetic order, and no other was tried at the face.", "The moments are sizes, for each element's outermost atoms, however deep those lie. Each is within a sphere whose radius is about 0.4 of its atom's shortest bond, so a change in that bond at the face changes the value by that alone.", "The cut breaks 10.3 Tl–O (2.93 to 3.11 Å) bonds per nm², besides 3.4 H···O (1.75 Å) hydrogen bonds, for the two new faces together.", "The slab's atoms weren't shaken in DFT, so any distortion that orders the orbitals at the face may have been missed. In our tests with a U on six faces whose ions have a choice of orbitals, shaking lowered two surface energies, by 12 and 23%.", "The slab is bare and stoichiometric. A learned potential (PET-OMat) chose its cut and starting positions, from which r²SCAN relaxed it, with its middle held. A reconstruction may have been missed.", "The remaining notes are on the crystal's structure and ground state.", "r²SCAN can choose the wrong magnetic order, or give one to a crystal that really has none."], "caution": "The crystal's structure or ground state is in some doubt; see the notes after the results.", "values": {"surface_energy_J_per_m2": 0.2, "ionisation_energy_eV": 6.13, "electron_affinity_eV": 4.6, "ionisation_energy_hse06_eV": 7.5, "electron_affinity_hse06_eV": 3.28, "gap_at_face_eV": 1.53, "tensile_surface_stress_averaged_over_directions_N_per_m": 0.1, "outer_atoms_move_out_from_slab_middle_A": {"O": -0.16}, "moment_within_spheres_of_topmost_atoms_μB": {"Cu": 0.75}, "their_moment_within_spheres_in_the_crystal_μB": {"Cu": 0.75}}, "structure": {"cell": {"a": 6.3, "b": 12.478, "c": 9.357, "beta": 104.55}, "sites": [["Tl", "4e", 0.3458, 0.1502, 0.6272], ["Cu", "2a", 0, 0, 0], ["H", "4e", 0.0105, 0.1905, 0.8328], ["H", "4e", 0.0707, 0.6011, 0.785], ["H", "4e", 0.0873, 0.1211, 0.2305], ["H", "4e", 0.3137, 0.636, 0.5332], ["H", "4e", 0.3101, 0.0861, 0.1922], ["H", "4e", 0.3257, 0.5559, 0.4046], ["Se", "4e", 0.2719, 0.6364, 0.1067], ["O", "4e", 0.031, 0.6706, 0.1332], ["O", "4e", 0.0388, 0.1166, 0.8076], ["O", "4e", 0.1564, 0.1071, 0.1489], ["O", "4e", 0.2424, 0.5657, 0.955], ["O", "4e", 0.2837, 0.5613, 0.4993], ["O", "4e", 0.4078, 0.5614, 0.2462], ["O", "4e", 0.4179, 0.7451, 0.0994]], "relaxed_in": "r²SCAN", "starting_structure": "a calculated one from the Materials Project", "slab": {"atoms": 186, "thickness_A": 18.3, "surface_cell": {"a": 9.36, "b": 12.48, "gamma": 90.0}}}, "ground_state": {"method": "r²SCAN", "program": "dft", "energy_above_hull_meV_per_atom": 0, "magnetic_order": "ferromagnetic", "kind_of_order_is_decided_in_this_method": false}, "notes_on_the_results": {"notes": ["The values leave out spin–orbit coupling, which takes the crystal's gap from 1.53 to 1.52 eV, and can move both band edges.", "The remaining notes are on the crystal's structure and ground state.", "The magnetic order is undecided, since the lowest states are too close to rank with confidence.", "Without a U, the gap in r²SCAN of a compound with moments on an open d shell can be several times too narrow."]}, "run_times": {"this_property": ["The learned potential PET-OMat, first guess at the structure, which DFT may not use (62 atoms): 13 s on 4 vCPUs (AMD EPYC).", "The learned potential PET-OMat, screening and relaxations of candidate slabs, 5 runs: from 10 s (at most 96 atoms) to 28 min (at most 200 atoms, 13 faces) on 16 vCPUs, summing to 41 min.", "r²SCAN relaxation in a fixed cell, 8 runs (spin-polarised, cell with vacuum): from 1.7 min (62 atoms, 6 k-points, 6 steps) to 17 min (186 atoms, 8 k-points, 14 steps) on 16 vCPUs (Intel Xeon), summing to 50 min.", "r²SCAN single point, 15 runs (spin-polarised): from 34 s (62 atoms, 32 k-points) to 7.0 min (186 atoms, 10 k-points, cell with vacuum) on 16 vCPUs (Intel Xeon), summing to 38 min.", "r²SCAN single point with band energies, 5 runs (spin-polarised): from 29 s (62 atoms, 12 k-points, bands at 1 k-point) to 18 min (186 atoms, 10 k-points, bands at 17 k-points, cell with vacuum) on 16 vCPUs (Intel Xeon), summing to 44 min.", "HSE06 single point (62 atoms, 12 k-points, spin-polarised): 1.8 min on 32 vCPUs (Intel Xeon).", "HSE06 single point, 2 runs (spin-polarised, cell with vacuum): 2.2 min (62 atoms, 4 k-points) and 5.3 min (124 atoms, 2 k-points) on 16 vCPUs (Intel Xeon).", "Together these used 49 vCPU-hours.", "These runs were for 4 cuts of its faces together."]}}